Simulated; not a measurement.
{"formula": "V2Co21B6", "space_group": "Fm-3m", "property": "plasma frequency and Fermi velocity", "method": {"name": "r²SCAN", "program": "The DFT code and BoltzTraP2 26.3.1", "known_error": "In our tests on 28 metals, its plasma frequencies missed the measured ones by 13% in the median and were mostly too high, most of all in the magnets Fe and FeSn, at 1.7 and 2.6 times the measured."}, "notes": ["BoltzTraP2 interpolated the bands from 195 irreducible k-points. The sums over the Fermi surface are at 300 K, without spin–orbit coupling. The plasma frequency is Drude's, unscreened. All electrons are taken to have one mean free path λ, which isn't calculated. Correlations that make electrons heavier are left out.", "These are the figures of the magnetic order that is given, and can change much with that order.", "The remaining notes are on the crystal's structure and ground state.", "r²SCAN puts the magnetic metals Cr, Fe and Co too low in energy beside many of their compounds, so one that has been made can seem unstable, most of all where that element is among its competing phases.", "r²SCAN can give a metal moments that are too large, or that the real one lacks, and can choose the wrong order."], "values": {"plasma_frequency_eV": 3.05, "rms_fermi_velocity_1e5_m_per_s": 2.26, "resistivity_times_mean_free_path_1e-16_ohm_m2": 15.0, "spin_polarisation_of_current_percent": 62}, "structure": {"cell": {"a": 10.367}, "sites": [["V", "8c", 0.25, 0.25, 0.25], ["Co", "4a", 0, 0, 0], ["Co", "32f", 0.3803, 0.3803, 0.3803], ["Co", "48h", 0, 0.1712, 0.1712], ["B", "24e", 0.2753, 0, 0]], "relaxed_in": "r²SCAN", "starting_structure": "a calculated one from the Materials Project"}, "ground_state": {"method": "r²SCAN", "program": "dft", "energy_above_hull_meV_per_atom": 40, "magnetic_order": "ferrimagnetic"}, "notes_on_the_results": {"notes": ["The mean plasma frequency is 2.75 eV for the majority spin and 1.32 eV for the minority spin, which add in squares. In these sums the two spins have 0.22 and 0.45 states per eV and atom, with root-mean-square velocities of 3.56 and 1.20 × 10⁵ m/s. With one relaxation time, the current's spin polarisation is 62%, in favour of the majority spin."]}, "run_times": {"this_property": ["r²SCAN single point with band energies, 11 runs (29 atoms, 7×7×7 k-mesh, spin-polarised): from 22 s (bands at 20 k-points) to 1.7 min (bands at 160 k-points) on 16 vCPUs (AMD EPYC), summing to 13 min.", "BoltzTraP2, band interpolation and Boltzmann transport, 4 runs (29 atoms): from 8 s (29 bands, 35 irreducible k-points) to 10 s (30 bands, 195 irreducible k-points) on 4 vCPUs (Intel Xeon), summing to 36 s.", "Together these used 3.4 vCPU-hours."]}}